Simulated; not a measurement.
{"formula": "CsCl", "space_group": "Pm-3m", "property": "the band gap in LAK, TASK, mTASK or HLE17, semilocal stand-ins for a hybrid", "method": {"name": "a meta-GGA made for gaps, starting from the crystal as relaxed in r²SCAN+rVV10", "program": "VASP 6.6.1", "settings": {"functional": "HLE17"}, "run_in": "HLE17", "in_general": "Each meta-GGA is self-consistent on the ground state's structure and magnetic order, without spin–orbit coupling. In our tests against measured gaps, mean errors for s–p semiconductors and wide-gap insulators were: TASK +0.1 and −0.5 eV, mTASK +0.4 and +0.5, LAK −0.2 and −2.4, HLE17 −0.3 and −1.7, and r²SCAN −0.6 and −2.5. All were low for oxides with empty d shells, and TASK averaged −0.7 in oxides and fluorides. VASP gives the levels, and our own scripts find the band edges. Any check in GPAW calls Libxc through a wrapper of our own for LAK and HLE17, and makes some of its PAW files afresh.", "caveats": ["HLE17's authors scaled its exchange and correlation empirically, partly to match semiconductors' measured band gaps, and this crystal may have been among those used."]}, "values": {"band_gap_in_HLE17_in_eV": 6.68, "excess_of_the_least_direct_gap_over_the_band_gap_in_HLE17_in_eV": 0}, "structure": {"cell": {"a": 4.085}, "sites": [["Cs", "1a", 0, 0, 0], ["Cl", "1b", 0.5, 0.5, 0.5]], "relaxed_in": "r²SCAN+rVV10", "starting_structure": "a measured one from the Crystallography Open Database"}, "notes_on_the_results": {"notes": ["Band gap in HLE17, by VASP, on the structure that r²SCAN+rVV10 gave: 6.68 eV, direct, at Γ.", "Band gap in r²SCAN+rVV10 itself, by our DFT code in the ground state: 5.81 eV, direct, at Γ."]}, "run_times": {"this_calculation": ["VASP, HLE17 ground state and band-edge search (2 atoms, 128 k-points): 29 s on 16 vCPUs (Intel Xeon)."]}}